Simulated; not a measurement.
{"formula": "K2Os(NO)(NO2)2Cl3", "space_group": "P2_1/m", "property": "spin–orbit splittings at the band edges", "method": {"name": "r²SCAN with spin–orbit coupling", "program": "dft", "known_error": "In our tests on 11 semiconductors with no atom heavier than tellurium, r²SCAN's split-off energies were typically 5% under the measured ones (in Carrier and Wei, arXiv:cond-mat/0403409), while its gaps are usually too narrow, and its spin splittings have had only one test against measurement (Sakano et al., arXiv:1205.3005)."}, "notes": ["The bands, and so the gap, were made self-consistent with spin–orbit coupling, with no atom moved.", "The crystal has an inversion, which with time reversal keeps every level twofold, so no band's spins are split.", "Coordinates of k are in the reciprocal axes of the conventional cell.", "The remaining notes are on the crystal's structure and ground state.", "A measured crystal that otherwise matches it is reported with a distortion to a lower symmetry, which the calculated one lacks.", "The gap in r²SCAN is typically 20 to 30% too narrow, by our tests."], "values": {"r²SCAN_gap_without_the_coupling_eV": 2.65, "r²SCAN_gap_with_the_coupling_eV": 2.59, "valence_top_at": "near k = (0.5, 0.46, 0)", "conduction_bottom_at": "zone-boundary point k = (0, 0, 0.5)", "valence_spin_splitting_meV": 0, "valence_spin_splitting_coefficient_α_eV_Å": 0, "conduction_spin_splitting_meV": 0, "conduction_spin_splitting_coefficient_α_eV_Å": 0}, "structure": {"cell": {"a": 6.858, "b": 7.645, "c": 10.362, "beta": 102.24}, "sites": [["K", "2e", 0.1025, 0.25, 0.1274], ["K", "2e", 0.7187, 0.25, 0.466], ["Os", "2e", 0.3866, 0.25, 0.7652], ["N", "2e", 0.4991, 0.25, 0.9321], ["N", "4f", 0.1952, 0.057, 0.8024], ["Cl", "2e", 0.211, 0.25, 0.545], ["Cl", "4f", 0.3981, 0.5283, 0.2955], ["O", "2e", 0.5568, 0.25, 0.0451], ["O", "4f", 0.128, 0.5542, 0.719], ["O", "4f", 0.1521, 0.0511, 0.913]], "relaxed_in": "r²SCAN", "starting_structure": "a measured one from the Crystallography Open Database"}, "ground_state": {"method": "r²SCAN", "program": "dft", "energy_above_hull_meV_per_atom": 87, "magnetic_order": "none"}, "notes_on_the_results": {"notes": ["Without the coupling, the conduction edge at the zone-boundary point k = (0, 0, 0.5) has three levels within 197 meV. With it, the second pair of levels there lies 131 meV higher than the first, and the third 308 meV higher. The closest fit to one threefold level has a split-off energy of 202 meV, with the reverse of the coupling's sign in p orbitals. That doesn't count as a value, since without the coupling another level lies only 75 meV beyond them, and may be among those pairs.", "Without the coupling, the valence edge isn't a threefold level that lies clear of the other bands, so it gets no split-off energy.", "The remaining notes are on the crystal's structure and ground state.", "The crystal's relaxation began in space group P-1 with 28 atoms in the primitive cell, and ended within 0.03 Å of the higher symmetry of space group P2_1/m."]}, "run_times": {"this_property": ["r²SCAN+SOC single point with band energies (28 atoms, 18 k-points, with a search for the band edges over many further k-points): 30 s on 16 vCPUs (AMD EPYC)."]}}